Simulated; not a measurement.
{"formula": "CsMg4SbP2", "space_group": "P4/mmm", "property": "relaxed structure and formation energy", "method": {"name": "r²SCAN+rVV10", "program": "dft"}, "notes": ["A learned potential took the relaxation's first steps, and DFT finished it. No distortion of lower symmetry was looked for, except any that an order of spins or orbitals brings, so the crystal may be unstable against one.", "The values with spin–orbit coupling rest on a further run, with no atom moved. All the others leave it out.", "The hull is built from a list of measured and predicted phases of these elements, in the same method. Most of those were relaxed by a learned potential and then loosely by DFT, which in a few left the potential's cell as it was.", "Our list of phases has no other structure of this formula, so none was compared.", "The gap in r²SCAN+rVV10 is typically 20 to 30% too narrow, by our tests."], "structure": {"cell": {"a": 4.48, "c": 10.864}, "sites": [["Cs", "1a", 0, 0, 0], ["Mg", "4i", 0, 0.5, 0.3292], ["Sb", "1b", 0, 0, 0.5], ["P", "2h", 0.5, 0.5, 0.217]], "relaxed_in": "r²SCAN+rVV10", "before_relaxation": {"source": "a calculated one from the Open Quantum Materials Database", "space_group": "P4/mmm", "cell": {"a": 4.503, "c": 11.124}, "sites": [["Cs", "1a", 0, 0, 0], ["Mg", "4i", 0, 0.5, 0.3313], ["Sb", "1b", 0, 0, 0.5], ["P", "2h", 0.5, 0.5, 0.2208]]}}, "values": {"formation_energy_eV_per_atom": -0.714, "energy_above_hull_meV_per_atom": 77, "cohesive_energy_eV_per_atom": 2.96, "band_gap_eV": 1.32, "gap_is_direct": false, "least_direct_gap_eV": 1.43, "density_g_per_cm3": 3.15, "volume_Å3_per_atom": 27.25, "magnetic_order": "none", "formation_energy_with_spin_orbit_eV_per_atom": -0.714, "band_gap_with_spin_orbit_eV": 1.25, "least_direct_gap_with_spin_orbit_eV": 1.34, "dimensions_of_bonding": 3, "is_polar": false, "nearest_neighbours_Å": {"Mg–P": 2.55, "Mg–Sb": 2.91, "Cs–P": 3.95}, "neighbours": {"Cs": "8 P at 3.95 Å [CsP₈ cube]", "Mg": "2 P at 2.55 Å (123° apart) and 2 Sb at 2.91 Å [MgP₂Sb₂ tetrahedron, angles 101 to 123°]", "Sb": "8 Mg at 2.91 Å [cube]", "P": "4 Mg at 2.55 Å and 4 Cs at 3.95 Å [PMg₄Cs₄ square antiprism]"}, "shortest_distances_of_other_pairs_Å": {"Mg–Mg": 3.17}, "lowest_mixture_of_other_formulas": [{"formula": "Mg3P2", "space_group": "Ia-3", "share_of_atoms": 0.625, "formation_energy_eV_per_atom": -0.811, "structure_is_from": "the Materials Project"}, {"formula": "CsMgSb", "space_group": "P4/nmm", "share_of_atoms": 0.375, "formation_energy_eV_per_atom": -0.757, "structure_is_by_analogy": true}], "energy_above_that_mixture_meV_per_atom": 77}, "notes_on_the_results": {"notes": ["The formation energy is relative to bcc Cs, hcp Mg, rhombohedral Sb and black P (measured enthalpies usually start from red P or else from white P, which lies higher).", "No moments survive from a start with parallel spins.", "The band gap is indirect, from a point near k = (0.08, 0.08, 0) to M. The least direct gap lies at Γ. Here k is in the reciprocal axes of the conventional cell."], "on_the_method": {"known_error": "On compounds with a large volume per atom in our tests, it missed measured formation enthalpies by 0.06 eV per atom and volumes by 1.7% on average. Its competing phases and elements may have used any of our builds. Put on one zero, their energies agreed within 0.13 meV per atom in nine of ten, but about one magnetic run in fifty ended in another state."}}, "run_times": {"relaxation_and_ground_state": ["The learned potential PET-MAD, first guess at the structure, which DFT may not use (8 atoms): 12 s on 4 vCPUs (AMD EPYC).", "r²SCAN+rVV10 single point, 3 runs (8 atoms): from 5 s (32 k-points) to 10 s (196 k-points) on 4 vCPUs (Intel Xeon), summing to 24 s.", "r²SCAN+rVV10 relaxation (8 atoms, 75 k-points, 5 steps): 11 s on 4 vCPUs (Intel Xeon).", "r²SCAN+rVV10 single point with band energies, 2 runs (8 atoms, 75 k-points): 6 s (bands at 40 k-points) and 8 s (bands at 15 k-points) on 4 vCPUs (Intel Xeon).", "r²SCAN+rVV10+SOC single point with band energies (8 atoms, 32 k-points, bands at 9 k-points): 6 s on 16 vCPUs (Intel Xeon).", "Together these used 5.7 vCPU-minutes."]}}